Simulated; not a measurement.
{"formula": "K2Ca(CO3)2", "space_group": "R-3m", "property": "Seebeck coefficient against doping and temperature", "of": {"carriers": "holes"}, "method": {"name": "Boltzmann equation at a constant relaxation time, on HSE06's bands with spin–orbit coupling, as our own script fitted them to its levels and r²SCAN's", "program": "Our DFT code and BoltzTraP2 26.3.1", "known_error": "In our only tests with gaps over 1 eV in r²SCAN, on three oxides and TiCoSb, whose gaps reach 2.2 eV, it fell short of all 14 measured coefficients, typically by a third."}, "notes": ["BoltzTraP2 interpolated the bands from 67 k-points that symmetry leaves distinct, and misses further points near the edges by about 1 meV.", "Each mass is that of one parabolic band with as many holes and the same conductivity or Seebeck coefficient.", "The values without an axis are for grains of all orientations side by side.", "While one sign of carrier conducts, the coefficient depends on how the relaxation time changes with energy, and not on its length. The second set of values has scattering in proportion to the density of states, which in doped crystals missed measurements by more, nearly always falling short, and sometimes had the wrong sign.", "Doping only moves the Fermi level in the static crystal's bands, which is crude at 10²¹ per cm³. Phonon drag and polarons are left out, and whether the crystal can be so doped or so heated isn't calculated.", "The remaining notes are on the crystal's structure and ground state.", "The gap in r²SCAN is typically 20 to 30% too narrow, by our tests."], "caution": "Some of these results are doubtful; see the notes after them.", "values": {"net_doping_per_cm3": [1e+18, 1e+19, 1e+20, 1e+21], "seebeck_coefficient_microvolt_per_K": {"300 K": [638, 440, 247, 89], "600 K": [731, 532, 336, 155], "900 K": [780, 581, 384, 193]}, "seebeck_coefficient_with_scattering_by_density_of_states_microvolt_per_K": {"300 K": [582, 385, 197, 49], "600 K": [672, 474, 278, 101], "900 K": [722, 524, 327, 138]}, "seebeck_coefficient_by_axis_microvolt_per_K": {"a": {"300 K": [640, 442, 249, 90], "600 K": [732, 534, 338, 156], "900 K": [780, 582, 384, 193]}, "c": {"300 K": [604, 406, 211, 61], "600 K": [691, 493, 297, 127], "900 K": [756, 558, 362, 182]}}, "conductivity_over_relaxation_time_1e18_per_ohm_m_s": {"300 K": [0.012, 0.12, 1.1, 10], "600 K": [0.01, 0.1, 1.0, 9.4], "900 K": [0.0089, 0.089, 0.89, 8.3]}, "conductivity_over_relaxation_time_by_axis_1e18_per_ohm_m_s": {"a": {"300 K": [0.016, 0.16, 1.6, 15], "600 K": [0.015, 0.15, 1.5, 14], "900 K": [0.013, 0.13, 1.3, 12]}, "c": {"300 K": [0.002, 0.02, 0.19, 1.1], "600 K": [0.0013, 0.013, 0.12, 0.92], "900 K": [0.00096, 0.0096, 0.094, 0.79]}}, "fermi_level_below_the_valence_band_top_eV": {"300 K": [-0.13, -0.07, 0.0, 0.11], "600 K": [-0.31, -0.19, -0.07, 0.08], "900 K": [-0.52, -0.34, -0.16, 0.04]}, "conductivity_mass_in_electron_masses": {"300 K": [2.4, 2.4, 2.5, 2.7], "600 K": [2.7, 2.7, 2.8, 3.0], "900 K": [3.2, 3.2, 3.2, 3.4]}, "seebeck_mass_in_electron_masses": {"300 K": [3.1, 3.1, 3.1, 3.2], "600 K": [3.1, 3.1, 3.1, 3.2], "900 K": [3.1, 3.1, 3.1, 3.0]}, "highest_power_factor_over_relaxation_time_1e10_W_per_m_K2_s": {"300 K": 8.9, "600 K": 23, "900 K": 31}, "doping_at_that_power_factor_per_cm3": {"300 K": 4e+20, "600 K": 1e+21, "900 K": 1e+21}, "seebeck_coefficient_at_that_power_factor_microvolt_per_K": {"300 K": 140, "600 K": 155, "900 K": 193}, "gap_of_these_bands_eV": 6.35}, "structure": {"cell": {"a": 5.381, "c": 17.994}, "sites": [["K", "6c", 0, 0, 0.2088], ["Ca", "3a", 0, 0, 0], ["C", "6c", 0, 0, 0.4125], ["O", "18h", 0.1382, 0.8618, 0.5871]], "relaxed_in": "r²SCAN", "starting_structure": "a measured one from the Crystallography Open Database"}, "ground_state": {"method": "r²SCAN", "program": "our DFT code", "energy_above_hull_meV_per_atom": 0, "magnetic_order": "none"}, "repeats": [{"of": "Boltzmann transport at a constant relaxation time", "report": ["VASP repeated HSE06, without spin–orbit coupling and on a coarser k-mesh, at 35 of the fit's k-points, chiefly those near the carriers' band edges. Its levels near the edges there differ from our DFT code's by up to 12 meV, and the fit was made again with those differences added. What the finer mesh and the coupling do to the bands is still our DFT code's, and is unchecked. The interpolation, the sums and what is assumed of the scattering are the same for both codes.", "The bands then have a gap of 6.33 eV.", "At the same dopings, the Seebeck coefficients in μV/K are 637, 439, 246 and 89 at 300 K; 730, 532, 335 and 154 at 600 K; 779, 580, 383 and 192 at 900 K.", "The doped conductivities over the relaxation time, in 10¹⁸/(Ω m s), are 0.012, 0.12, 1.1 and 10 at 300 K; 0.01, 0.1, 1.0 and 9.5 at 600 K; 0.009, 0.09, 0.89 and 8.3 at 900 K."], "run_times": {"this_calculation": ["Our DFT code, HSE06 single point with band energies, 6 runs (11 atoms, 25 k-points): from 8 s to 12 s (both of those: bands at 6 k-points) on 16 vCPUs (AMD EPYC), summing to 58 s.", "BoltzTraP2, band interpolation and Boltzmann transport (11 atoms, 5 bands, 67 irreducible k-points): 4 s on 4 vCPUs (Intel Xeon).", "BoltzTraP2, band interpolation and search for valleys (11 atoms, 5 bands, 67 irreducible k-points): 2 s on 4 vCPUs (Intel Xeon)."]}}], "notes_on_the_results": {"notes": ["The bands are r²SCAN's, corrected by a fit to HSE06's own levels at 42 k-points. Near the edges the fit misses a point that is left out of it by about 2 meV, on average.", "The bands have a gap of 6.35 eV, against a gap of 5.14 eV in r²SCAN with spin–orbit coupling.", "Within 0.3 eV of their top, the valence bands have maxima at Γ (one valley) and at the zone-boundary point k = (0, 0, 1.5) (one valley, 0.12 eV lower). Here k is in the reciprocal axes of the conventional cell. Valleys with a barrier of under 15 meV between them count as one.", "The highest power factor is sought among the dopings of 10¹⁷ to 10²¹ per cm³ that give the coefficient the carriers' own sign, and leave the Fermi level within 0.5 eV of the gap. At 600 and 900 K it is still rising at one of those limits."]}, "run_times": {"this_property": ["Our DFT code, r²SCAN+SOC single point with band energies, 5 runs (11 atoms, 108 k-points): from 5 s (bands at 3 k-points) to 12 s (bands at 47 k-points) on 16 vCPUs (AMD EPYC), summing to 40 s.", "Our DFT code, HSE06+SOC single point with band energies, 2 runs (11 atoms, 50 k-points, light settings): 73 s (bands at 14 k-points) and 93 s (bands at 18 k-points) on 16 vCPUs (AMD EPYC).", "BoltzTraP2, band interpolation and Boltzmann transport (11 atoms, 5 bands, 67 irreducible k-points): 4 s on 4 vCPUs (Intel Xeon).", "BoltzTraP2, band interpolation and search for valleys (11 atoms, 5 bands, 67 irreducible k-points): 2 s on 4 vCPUs (Intel Xeon)."]}}